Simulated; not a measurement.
{"formula": "C11H11N5O7", "space_group": "P-1", "property": "band gap", "method": {"name": "HSE06, without phonons or spin–orbit coupling, but for the values that name the coupling", "program": "dft", "known_error": ""}, "notes": ["Coordinates of k are in the reciprocal axes of the conventional cell."], "structure": {"cell": {"a": 6.921, "b": 9.456, "c": 10.212, "alpha": 79.78, "beta": 81.69, "gamma": 85.36}, "sites": [["C", "2i", 0.0343, 0.4469, 0.3627], ["C", "2i", 0.0607, 0.2809, 0.1986], ["C", "2i", 0.1271, 0.1651, 0.9962], ["C", "2i", 0.2012, 0.4866, 0.1237], ["C", "2i", 0.2287, 0.4075, 0.0226], ["C", "2i", 0.2379, 0.9619, 0.4628], ["C", "2i", 0.2754, 0.0951, 0.5077], ["C", "2i", 0.3352, 0.955, 0.3259], ["C", "2i", 0.3927, 0.1981, 0.4313], ["C", "2i", 0.4463, 0.0607, 0.2489], ["C", "2i", 0.4764, 0.1812, 0.3028], ["H", "2i", 0.0071, 0.1914, 0.9361], ["H", "2i", 0.0154, 0.805, 0.7347], ["H", "2i", 0.0474, 0.6391, 0.5738], ["H", "2i", 0.0571, 0.4538, 0.6501], ["H", "2i", 0.1021, 0.0654, 0.0663], ["H", "2i", 0.1633, 0.4654, 0.4056], ["H", "2i", 0.2637, 0.1544, 0.9303], ["H", "2i", 0.2472, 0.5916, 0.1285], ["H", "2i", 0.2996, 0.432, 0.9208], ["H", "2i", 0.4227, 0.2908, 0.472], ["H", "2i", 0.5137, 0.0497, 0.1485], ["O", "2i", 0.0997, 0.0317, 0.7183], ["O", "2i", 0.1361, 0.867, 0.5299], ["O", "2i", 0.2249, 0.2396, 0.6696], ["O", "2i", 0.2848, 0.7146, 0.3407], ["O", "2i", 0.3431, 0.8422, 0.1426], ["O", "2i", 0.324, 0.73, 0.8877], ["O", "2i", 0.3814, 0.6024, 0.7275], ["N", "2i", 0.0964, 0.4052, 0.2319], ["N", "2i", 0.1409, 0.2799, 0.0718], ["N", "2i", 0.194, 0.1234, 0.6393], ["N", "2i", 0.319, 0.829, 0.2665], ["N", "2i", 0.4022, 0.7103, 0.7755]], "relaxed_in": "r²SCAN+rVV10", "starting_structure": "a measured one from the Crystallography Open Database"}, "values": {"band_gap_eV": 2.58, "gap_type": "indirect", "valence_top_at": "zone-boundary point k = (0.5, 0, 0)", "conduction_bottom_at": "zone-boundary point k = (0, 0, 0.5)", "least_direct_gap_eV": 2.67, "least_direct_gap_at": "zone-boundary point k = (0.5, 0, 0)", "band_gap_with_spin_orbit_eV": 2.58}, "ground_state": {"method": "r²SCAN+rVV10", "program": "dft", "energy_above_hull_meV_per_atom": 494, "band_gap_eV": 1.91, "magnetic_order": "none"}, "notes_on_the_results": {"notes": ["Spin–orbit coupling doesn't change the gap in r²SCAN on this structure, and so is taken not to change HSE06's.", "The remaining notes are on the crystal's structure and ground state.", "Its volume ends 6% smaller than in the measured structure from which it began. The calculation leaves out thermal and zero-point expansion."]}, "run_times": {"this_property": ["HSE06 single point with band energies (68 atoms, 18 k-points, bands at 6 k-points): 71 s on 32 vCPUs (Intel Xeon).", "r²SCAN single point, 2 runs (68 atoms): 12 s (18 k-points) and 38 s (64 k-points) on 16 vCPUs (Intel Xeon).", "r²SCAN single point with band energies, 2 runs (68 atoms, 18 k-points): 33 s (bands at 53 k-points) and 58 s (bands at 94 k-points) on 16 vCPUs (Intel Xeon).", "r²SCAN+SOC single point with band energies (68 atoms, 18 k-points, with a search for the band edges over many further k-points): 45 s on 16 vCPUs (Intel Xeon).", "Together these used 87 vCPU-minutes.", "Of these, the runs added for a study of the band edges with spin–orbit coupling (methods run: r²SCAN, r²SCAN+SOC) used 50 vCPU-minutes.", "A calculation may also rest on runs that weren't added for it."]}}